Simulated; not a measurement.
{"formula": "CH7NO", "space_group": "Pbca", "property": "Bader charges", "method": {"name": "r²SCAN+rVV10, with Bader's analysis of the density", "program": "our DFT code", "known_error": "In our tests on over 100 crystals, our DFT code's and VASP's mean charges of an element differed by 0.01 e in the median, and by about 0.3 e at most, in perchlorates, where our DFT code's match a calculation with all the electrons."}, "notes": ["Sites are numbered by element in the order of the structure's list, and are given only where an element's atoms differ by 0.05 e or more.", "A Bader charge is not an oxidation state: in a salt it's usually smaller, and in an alloy it also counts how the atoms share the space.", "Our own script averages the atoms' charges, and gives any maximum of the density on a bond between two like atoms of a non-metal or metalloid to those atoms.", "The remaining notes are on the crystal's structure and ground state.", "In a crystal of molecules, the gap in r²SCAN+rVV10 was typically 35 to 45% narrower than by G₀W₀ in our tests."], "structure": {"cell": {"a": 7.348, "b": 10.694, "c": 7.517}, "sites": [["C", "8c", 0.2164, 0.2342, 0.0491], ["H", "8c", 0.0518, 0.0519, 0.3224], ["H", "8c", 0.061, 0.5598, 0.6743], ["H", "8c", 0.078, 0.1997, 0.0262], ["H", "8c", 0.1065, 0.5405, 0.3311], ["H", "8c", 0.1506, 0.0902, 0.6037], ["H", "8c", 0.1918, 0.6838, 0.9601], ["H", "8c", 0.2454, 0.7122, 0.1864], ["O", "8c", 0.2306, 0.1357, 0.5139], ["N", "8c", 0.0261, 0.0101, 0.7471]], "relaxed_in": "r²SCAN+rVV10", "starting_structure": "a measured one, of the deuterated compound, from the Crystallography Open Database"}, "values": {"mean_charges_e": {"C": 0.5, "H": 0.28, "O": -1.22, "N": -1.2}, "charges_of_unlike_sites_e": {"H1": 0.42, "H2": 0.42, "H3": 0.02, "H4": 0.42, "H5": 0.62, "H6": 0.02, "H7": 0.02}, "mean_basin_volumes_Å3": {"C": 9.1, "H": 4.5, "O": 15.1, "N": 17.8}}, "ground_state": {"method": "r²SCAN+rVV10", "program": "our DFT code", "energy_above_hull_meV_per_atom": 82, "magnetic_order": "none"}, "notes_on_the_results": {"notes": ["The remaining notes are on the crystal's structure and ground state.", "Its volume ends 8% smaller than in the measured structure from which it began. The calculation leaves out thermal and zero-point expansion."]}, "run_times": {"this_property": ["Our DFT code, r²SCAN+rVV10 single point with Bader charges (80 atoms, 72 k-points): 16 s on 16 vCPUs (AMD EPYC)."]}}